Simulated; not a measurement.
{"formula": "Cs2NaBiCl6", "space_group": "Fm-3m", "property": "relaxed structure and ground state", "method": {"name": "rVV10", "program": "VASP 6.6.1", "in_general": "The crystal is relaxed with density functional theory in VASP, a plane-wave PAW code, using rVV10, a nonlocal van der Waals functional, with spin. DFT starts from a learned potential's guess (PET-MAD or PET-OMat) where that lies near the starting structure, and from the starting structure too where the guess goes far. A few collinear magnetic orders are tried wherever a moment survives, and the relaxation keeps the starting symmetry unless such an order lowers it. All this is at 0 K, for perfectly ordered crystals, without zero-point energy, spin–orbit coupling or a Hubbard U. VASP gives the energies, forces and stresses, and our own optimiser moves the atoms and the cell, with the stress corrected for the finite cutoff.", "caveats": ["Spin–orbit coupling, which is left out, may narrow this gap. In our tests on 266 insulators with bismuth, pooled over methods from PBE and r²SCAN to hybrids and G₀W₀, it took 0.45 eV off the gap in the median, and up to 1.7."]}, "values": {"volume_Å3_per_atom": 31.75, "density_g_per_cm3": 3.72, "formation_energy_eV_per_atom": -1.824, "band_gap_eV": 3.63, "least_direct_gap_eV": 3.8, "magnetic_order": "none"}, "structure": {"cell": {"a": 10.83}, "sites": [["Cs", "8c", 0.25, 0.25, 0.25], ["Na", "4a", 0, 0, 0], ["Bi", "4b", 0.5, 0.5, 0.5], ["Cl", "24e", 0.2487, 0, 0]], "relaxed_in": "rVV10", "starting_structure": "a measured one from the Crystallography Open Database", "before_relaxation": {"space_group": "Fm-3m", "cell": {"a": 10.843}, "sites": [["Cs", "8c", 0.25, 0.25, 0.25], ["Na", "4a", 0, 0, 0], ["Bi", "4b", 0.5, 0.5, 0.5], ["Cl", "24e", 0.2523, 0, 0]]}}, "measured": ["Measured at 298 K: a = 10.843 Å (Majher et al., Chemistry of Materials, 2019; COD 4002957). The relaxed volume is 0.4% smaller. In the measured cell, the relaxed fractional coordinates put every atom within 0.04 Å of its measured place."], "notes_on_the_results": {"notes": ["Relaxed Cs₂NaBiCl₆: space group Fm-3m, 10 atoms in the primitive cell, 31.75 Å³ per atom, 3.72 g/cm³", "Neighbours: Cs has 12 Cl at 3.83 Å [CsCl₁₂ cuboctahedron]. Na has 6 Cl at 2.69 Å [NaCl₆ octahedron]. Bi has 6 Cl at 2.72 Å [BiCl₆ octahedron]. Cl has 1 Na at 2.69 Å, 1 Bi at 2.72 Å and 4 Cs at 3.83 Å.", "Formation energy: −1.824 eV per atom, from bcc Cs (space group Im-3m), bcc Na (space group Im-3m), rhombohedral Bi (space group R-3m) and Cl₂ molecules.", "Magnetism: no moments survive from a start with parallel spins.", "Band gap (rVV10): 3.63 eV, indirect, from W to L. The least direct gap is 3.80 eV, at L. Spin–orbit coupling, which is left out, may narrow this gap. In our tests on 266 insulators with bismuth, pooled over methods from PBE and r²SCAN to hybrids and G₀W₀, it took 0.45 eV off the gap in the median, and up to 1.7."]}, "run_times": {"this_calculation": ["VASP, rVV10 single point, 2 runs (10 atoms): 36 s (16 k-points, spin-polarised, light settings) and 65 s (4×4×4 k-mesh) on 16 vCPUs (AMD EPYC).", "The learned potential PET-OMat, finite-difference Hessian to precondition DFT's relaxation (10 atoms): 11 s on 4 vCPUs (AMD EPYC).", "VASP, rVV10 relaxation (10 atoms, 16 k-points, 4 steps): 2.5 min on 16 vCPUs (AMD EPYC).", "VASP, rVV10 single point with band energies (10 atoms, 3×3×3 k-mesh, bands at 33 k-points): 78 s on 16 vCPUs (AMD EPYC).", "Together these used 88 vCPU-minutes."]}}